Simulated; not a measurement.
{"title": "H₂O forming from OH and a neighbouring OH, on bare NiO(100) (after 2 HCl)", "sort": "an anion's removal by a neighbour's proton", "process": "chemical etching, by neutral molecules or atoms in a vacuum, with no ions, light or solvent", "equation": "*OH + *OH → *O + H₂O(g)", "notation": "A star marks an atom that is bound to the rest of the solid, a dot a dangling bond, and (g) one molecule or atom in the gas.", "surface": "bare NiO(100). The surface had already been through *Ni + *O + HCl(g) → *Ni–Cl + *O–H. Then came *Ni + *O + HCl(g) → *Ni–Cl + *O–H. Each earlier step gave the lowest such product that a search found, whatever its barrier. Their halogens were then tried in other places nearby, which gave no form over 0.1 eV lower.", "series": [{"series": "An anion takes a neighbour's proton and leaves (the earlier steps: 2 × HCl)", "what_changes": "the surface and its site", "here": "bare NiO(100); OH"}], "method": {"slab": "The slab was cut from the bulk crystal, with 3 planes, of which the lowest is held. Its (111) planes of Ni have opposed moments, and the lattice is cubic, at that state's relaxed volume. Its back is bare and relaxed. For this record DFT relaxed all but the 32 held atoms of the slab's 100 (Ni₄₈H₂O₄₈Cl₂), in a periodic cell of 11.74 by 11.74 Å at 90° (1.38 nm²) that is 20 Å high.", "dft": "Plane-wave PAW DFT, with a cutoff of 540 eV (around which the plane waves fade out), the Γ point alone, Gaussian smearing of 0.01 eV and a dipole correction. Each gas is one molecule in a box, at the same cutoff. Structures were converged on r²SCAN+rVV10's own forces, to 0.03 eV/Å unless a doubt says otherwise, by our optimiser, in which a learned potential only chooses the next point. Each energy is then a single point with a search for lower electronic states, magnetic ones included. The values in HSE06-D3(BJ), rev-vdW-DF2, RPBE and ωB97M-V are such single points on r²SCAN+rVV10's structures, and not those methods' own minima or saddles. RPBE has no dispersion term, so can put a state that dispersion binds, as it does a large adsorbed molecule, far too high.", "search": "Paths were searched with the potential PET-MAD (PET-MAD-S 1.6, learned from r²SCAN without spin), with D3(BJ) added. From 2 choices of reacting atoms it relaxed 156 poses with the bonds half made, tried to climb from 14 of them to saddles, and drove the bonds from 16 other starts, and found 13 paths, repeats included. 5 of the lowest paths were then tried in DFT. Each saddle has a negative curvature in DFT, and was followed down on both sides. A lower path, or another reaction altogether, may exist. Beside those counts, a second search from 25 new starts, with another learned potential, offered DFT two further paths. The lowest product was also sought by a second search, from new starts. ", "zero_point_terms": "They are harmonic, from the vibrations of 19 atoms at and around the reacting bonds, with all the others held.", "warnings": "The optimiser's points go through the program's interface for dynamics, which can warn of a trajectory's energy whenever the search jumps to an unrelated structure. A real change of electronic state at a given structure shows against its single point, and is then listed as a doubt."}, "known_errors": ["This sort of step hasn't been checked against measurements. Where 17 saddles from the same search were set against experiments, mostly for small molecules on silicon and metals, r²SCAN+rVV10's energy from the gas was off by 0.38 eV on average (70% of their mean size), and too low in 16.", "In a random 44 steps with a whole barrier, a harder search from another seed moved that by a mean 0.04 eV (3%), and lowered no highest saddle by over 0.05 eV, but in two it found only a barrier 0.3 or 0.5 eV (5 or 48%) higher. Of eight with a partial or stray path, it lowered one by 1.05 eV (75% of those barriers' mean). Of 11 with no barrier, it gave a saddle in one. ", "Energies are electronic ones, extrapolated to no smearing, with no zero-point, thermal or entropy terms and no spin–orbit coupling. They hold for this slab and coverage, and the slab's size wasn't varied for this case.", "A surface that earlier steps prepared may not be in its lowest form. "], "doubts": ["No Hubbard U is applied to Ni.", "Some of these results are doubtful; see the notes after them."], "reacting_bonds": {"mechanism_searched": "A proton moves from OH to OH, which leaves as H₂O.", "site_and_mechanism": "directly", "bonds_to_form": ["O81–H100"], "bonds_to_break": ["O84–H100"], "bonds_free_to_break_or_stay": ["O81–Ni65", "O81–Ni73", "O81–Ni74"]}, "outcome": "Two saddles were found on the path. On the way other bonds change, and later change back (in intermediate 1, Cl99–H100 formed). Once what leaves is taken away, Cl99 moves by 2.8 Å and bonds to Ni74, Ni65 and Ni66. No path with both motions was calculated, and one may rise higher. A proton is held on the way by the surface's own Cl, so the surface helps this path as a base or a relay would. ", "values": [{"quantity": "barrier", "definition": "The energy of saddle 2 less that of the surface before the step. It's the path's largest rise from a minimum to a later saddle.", "eV": {"r²SCAN+rVV10": 1.28, "HSE06-D3(BJ)": 1.39, "rev-vdW-DF2": 1.05, "RPBE": 0.96, "ωB97M-V": 1.52}, "agreement": "The slab's 4 methods with dispersion span 0.47 eV, or 37% of r²SCAN+rVV10's value.", "zero_point_term_to_add_eV": {"r²SCAN+rVV10": -0.18}}, {"quantity": "reverse barrier, with further reactions", "definition": "The energy of saddle 1 less that of intermediate 1. It's the largest such rise on the way back from the path's end. Each method takes its own largest such value, among the sound states that it calculated, so in rev-vdW-DF2 and RPBE it's from the path's end to saddle 2. It isn't that of the equation as written, since other bonds have changed too (in intermediate 1, Cl99–H100 formed).", "eV": {"r²SCAN+rVV10": 0.18, "HSE06-D3(BJ)": 0.2, "rev-vdW-DF2": 0.25, "RPBE": 0.28, "ωB97M-V": 0.15}, "agreement": "The slab's 4 methods with dispersion span 0.10 eV, or 56% of r²SCAN+rVV10's value.", "zero_point_term_to_add_eV": {"r²SCAN+rVV10": -0.01}}, {"quantity": "reaction energy", "definition": "The energy of the products apart less that of the surface before the step. It's negative where the step releases energy. The surface after was relaxed from this path's end, and may not be in its lowest form.", "eV": {"r²SCAN+rVV10": 1.23, "HSE06-D3(BJ)": 1.2, "rev-vdW-DF2": 0.77, "RPBE": 0.31, "ωB97M-V": 1.32}, "agreement": "The slab's 4 methods with dispersion agree on the sign, and span 0.55 eV, or 45% of r²SCAN+rVV10's value. RPBE, without dispersion, has the same sign as r²SCAN+rVV10.", "zero_point_term_to_add_eV": {"r²SCAN+rVV10": -0.08}}, {"quantity": "reaction energy to the lowest product found", "definition": "The same equation's energy, to the lowest product of a separate search over sites and conformers, which a learned potential proposed and DFT relaxed. No path to that product is given. This case's series take this value. Its route or site: directly. In it Ni65 is bonded to O96, O49, O84, O93 and Cl97; Ni73 is bonded to O92, O89, Cl99 and Cl97; Ni74 is bonded to O90, O89, O58, O82 and Cl97; O84 is bonded to Ni36, Ni68, Ni65 and Ni76. The lowest product also has Ni65–Cl97, Ni69–Cl99, Ni73–Cl97 and Ni74–Cl97 formed, which its energy includes.", "eV": {"r²SCAN+rVV10": 1.14, "HSE06-D3(BJ)": 1.16, "rev-vdW-DF2": 0.56, "RPBE": 0.15, "ωB97M-V": 1.27}, "agreement": "The slab's 4 methods with dispersion agree on the sign, and span 0.71 eV, or 62% of r²SCAN+rVV10's value. RPBE, without dispersion, has the same sign as r²SCAN+rVV10."}, {"quantity": "reaction energy before anything leaves", "definition": "The energy of the path's end less that of the surface before the step.", "eV": {"r²SCAN+rVV10": 1.19, "HSE06-D3(BJ)": 1.3, "rev-vdW-DF2": 0.8, "RPBE": 0.68, "ωB97M-V": 1.44}, "agreement": "The slab's 4 methods with dispersion agree on the sign, and span 0.64 eV, or 54% of r²SCAN+rVV10's value. RPBE, without dispersion, has the same sign as r²SCAN+rVV10.", "zero_point_term_to_add_eV": {"r²SCAN+rVV10": -0.07}}, {"quantity": "desorption energy of what leaves", "definition": "The energy of the products apart less that of the path's end. It includes the surface's relaxation afterwards, and no barrier to it was searched for.", "eV": {"r²SCAN+rVV10": 0.04, "HSE06-D3(BJ)": -0.09, "rev-vdW-DF2": -0.04, "RPBE": -0.37, "ωB97M-V": -0.11}, "agreement": "The slab's 4 methods with dispersion disagree on the sign, and span 0.15 eV. RPBE, without dispersion, has the opposite sign to r²SCAN+rVV10.", "zero_point_term_to_add_eV": {"r²SCAN+rVV10": -0.01}}], "rate_constants": {"about": "log₁₀ of rates in s⁻¹ over one saddle at one site, by harmonic transition-state theory. Each takes its method's energies, and r²SCAN+rVV10's quantum vibrations of the atoms that the zero-point terms cover, with those under 50 cm⁻¹ raised to that. The spread is that of the methods with dispersion. It isn't the whole error, since tunnelling, other paths, anharmonic motion and the other atoms' entropy are left out. None is given where a barrier is too low for the theory, or from a molecule that the method binds by under 3kT. They haven't been checked against measurements, and aren't rates of growth or etching.", "tables": [{"of": "From the surface before the step over saddle 2.", "rates": [{"celsius": 25, "log10_per_second": {"r²SCAN+rVV10": -6.0, "HSE06-D3(BJ)": -7.9, "rev-vdW-DF2": -2.1, "RPBE": -0.5, "ωB97M-V": -9.9}, "spread_in_decades": 7.8}, {"celsius": 250, "log10_per_second": {"r²SCAN+rVV10": 2.2, "HSE06-D3(BJ)": 1.1, "rev-vdW-DF2": 4.4, "RPBE": 5.3, "ωB97M-V": -0.1}, "spread_in_decades": 4.5}, {"celsius": 600, "log10_per_second": {"r²SCAN+rVV10": 6.6, "HSE06-D3(BJ)": 6.0, "rev-vdW-DF2": 7.9, "RPBE": 8.5, "ωB97M-V": 5.3}, "spread_in_decades": 2.6}]}]}, "notes": ["HSE06-D3(BJ)'s values are less sure, since the program warned of the surface before the step, saddle 1, intermediate 1, saddle 2, the path's end and the surface after the step (dispersion reference change).", "D3's coefficients for Ni switch near these structures, by a step of about 0.07 eV for each such atom, so HSE06-D3(BJ)'s values, and any that build on them, are less sure."], "states": {"about": "All of these are r²SCAN+rVV10's, unless a key names another method. An atom's number is its place in the cell, and a bonded neighbour is any atom within about 1.3 times the sum of the covalent radii, which at a saddle can be a mere contact. Energies count from the surface before the step, with any arriving gas far away. An imaginary wavenumber is from DFT's curvature along a direction that the optimiser's model gave, so its size is a lower limit. Stiff vibrations are the harmonic ones above 1300 cm⁻¹, of the atoms around the reacting bonds alone. Atoms' moments are Hirshfeld's. A slab's gap and edges are those of the whole thin slab at its k-points, surface states and underside included, so they aren't the material's own. Where a molecule has no bound empty level, its LUMO is a state of its box. The dipole is the whole cell's, and is positive where its positive end is on top.", "in_order": [{"state": "the surface before the step", "is": "a minimum", "energy_eV": 0.0, "lengths_Å": {"O81–H100": 2.9, "O84–H100": 1.0, "O81–Ni65": 2.18, "O81–Ni73": 2.1, "O81–Ni74": 2.17}, "stiff_vibrations_per_cm": [3009, 3135], "bonded_neighbours_Å": {"Ni65": "O93 2.00, O96 2.02, O49 2.03, O84 2.15, O81 2.18", "Ni73": "O89 2.03, O92 2.03, O81 2.10, O57 2.17, Cl99 2.29", "Ni74": "O90 2.02, O58 2.05, O82 2.06, O89 2.08, O81 2.17", "O81": "H98 1.00, Ni73 2.10, Ni74 2.17, Ni65 2.18", "O84": "H100 1.00, Ni68 2.04, Ni65 2.15, Ni76 2.20", "H100": "O84 1.00"}, "bader_charges_e": {"Ni65": 1.25, "Ni73": 1.22, "Ni74": 1.26, "O81": -1.3, "O84": -1.29, "H100": 0.6}, "moments_muB": {"cell": 0.0, "Ni2": 1.61, "Ni9": -1.61, "Ni69": -1.61, "Ni3": 1.6}, "gap_eV": {"r²SCAN+rVV10": 1.72, "HSE06-D3(BJ)": 3.6}, "band_edges_from_the_vacuum_eV": {"r²SCAN+rVV10": {"highest_filled": -6.06, "lowest_empty": -4.35}, "HSE06-D3(BJ)": {"highest_filled": -7.05, "lowest_empty": -3.46}}, "dipole_e_Å": -1.05}, {"state": "the path's start", "is": "a minimum", "energy_eV": 0.0, "lengths_Å": {"O81–H100": 2.9, "O84–H100": 1.0, "O81–Ni65": 2.17, "O81–Ni73": 2.1, "O81–Ni74": 2.17}}, {"state": "saddle 1", "is": "a saddle", "energy_eV": 0.78, "lengths_Å": {"O81–H100": 3.25, "O84–H100": 2.77, "O81–Ni65": 2.17, "O81–Ni73": 2.06, "O81–Ni74": 2.16}, "angles_deg": {"O84–H100–O81": 56, "Ni65–O81–H100": 74, "Ni73–O81–H100": 61, "Ni74–O81–H100": 119}, "imaginary_wavenumber_per_cm": 157, "stiff_vibrations_per_cm": [2896, 3017], "bonded_neighbours_Å": {"Ni65": "O96 2.01, O49 2.03, O93 2.05, O84 2.09, O81 2.17", "Ni73": "O92 2.02, O81 2.06, O89 2.09, O57 2.10, O84 2.11, Cl99 2.55", "Ni74": "O90 2.02, O58 2.04, O82 2.06, O89 2.08, O81 2.16", "O81": "H98 1.00, Ni73 2.06, Ni74 2.16, Ni65 2.17", "O84": "Ni36 2.07, Ni68 2.07, Ni65 2.09, Ni76 2.09, Ni73 2.11", "H100": "Cl99 1.29"}, "bader_charges_e": {"Ni65": 1.24, "Ni73": 1.26, "Ni74": 1.25, "O81": -1.29, "O84": -1.26, "H100": 0.33}, "moments_muB": {"cell": 0.0, "Ni2": 1.61, "Ni9": -1.61, "Ni3": 1.6, "Ni1": 1.6}, "gap_eV": {"r²SCAN+rVV10": 1.79, "HSE06-D3(BJ)": 3.62}, "dipole_e_Å": -0.4, "other_bonds_since_the_reactants": "Cl99–H100 formed"}, {"state": "intermediate 1", "is": "a minimum", "energy_eV": 0.59, "lengths_Å": {"O81–H100": 2.72, "O84–H100": 3.78, "O81–Ni65": 2.17, "O81–Ni73": 2.06, "O81–Ni74": 2.16}, "stiff_vibrations_per_cm": [2179, 3065], "bonded_neighbours_Å": {"Ni65": "O96 2.01, O49 2.03, O93 2.07, O84 2.07, O81 2.17", "Ni73": "O92 2.02, O81 2.06, O89 2.11, O84 2.11, O57 2.12, Cl99 2.57", "Ni74": "O90 2.01, O58 2.03, O82 2.07, O89 2.07, O81 2.16", "O81": "H98 1.00, Ni73 2.06, Ni74 2.16, Ni33 2.17, Ni65 2.17", "O84": "Ni36 2.04, Ni68 2.06, Ni65 2.07, Ni76 2.08, Ni73 2.11", "H100": "Cl99 1.34"}, "bader_charges_e": {"Ni65": 1.24, "Ni73": 1.26, "Ni74": 1.24, "O81": -1.29, "O84": -1.25, "H100": 0.37}, "moments_muB": {"cell": 0.0, "Ni2": 1.61, "Ni9": -1.61, "Ni3": 1.6, "Ni1": 1.6}, "gap_eV": {"r²SCAN+rVV10": 1.84, "HSE06-D3(BJ)": 3.67}, "dipole_e_Å": -0.48, "other_bonds_since_the_reactants": "Cl99–H100 formed"}, {"state": "saddle 2", "is": "a saddle", "energy_eV": 1.28, "lengths_Å": {"O81–H100": 1.32, "O84–H100": 2.88, "O81–Ni65": 2.21, "O81–Ni73": 2.3, "O81–Ni74": 2.22}, "angles_deg": {"O84–H100–O81": 82, "Ni65–O81–H100": 103, "Ni73–O81–H100": 61, "Ni74–O81–H100": 103}, "imaginary_wavenumber_per_cm": 489, "stiff_vibrations_per_cm": [1532, 2438], "bonded_neighbours_Å": {"Ni65": "O96 2.02, O49 2.05, O93 2.07, O84 2.08", "Ni73": "O92 1.98, O89 2.08, O84 2.10, O57 2.11, Cl99 2.41", "Ni74": "O90 2.02, O58 2.05, O82 2.07, O89 2.08", "O81": "H98 1.04", "O84": "Ni36 2.03, Ni68 2.07, Ni65 2.08, Ni76 2.10, Ni73 2.10", "H100": "Cl99 1.48"}, "bader_charges_e": {"Ni65": 1.25, "Ni73": 1.24, "Ni74": 1.24, "O81": -1.28, "O84": -1.24, "H100": 0.48}, "moments_muB": {"cell": 0.0, "Ni2": 1.61, "Ni9": -1.61, "Ni10": -1.61, "Ni65": -1.61}, "gap_eV": {"r²SCAN+rVV10": 1.64, "HSE06-D3(BJ)": 3.56}, "dipole_e_Å": -0.8, "other_bonds_since_the_reactants": "Cl99–H100 formed"}, {"state": "the path's end", "is": "a minimum", "energy_eV": 1.19, "lengths_Å": {"O81–H100": 1.05, "O84–H100": 2.86, "O81–Ni65": 2.19, "O81–Ni73": 2.45, "O81–Ni74": 2.44}, "stiff_vibrations_per_cm": [1621, 2207, 2395], "bonded_neighbours_Å": {"Ni65": "O96 2.01, O49 2.07, O84 2.08, O93 2.08, O81 2.19", "Ni73": "O92 1.97, O89 2.09, O84 2.12, O57 2.15, Cl99 2.31", "Ni74": "O90 2.01, O82 2.05, O58 2.05, O89 2.05", "O81": "H98 1.05, H100 1.05, Ni65 2.19", "O84": "Ni36 2.02, Ni68 2.06, Ni65 2.08, Ni76 2.10, Ni73 2.12", "H100": "O81 1.05"}, "bader_charges_e": {"Ni65": 1.25, "Ni73": 1.21, "Ni74": 1.23, "O81": -1.29, "O84": -1.24, "H100": 0.59}, "moments_muB": {"cell": 0.0, "Ni2": 1.61, "Ni9": -1.61, "Ni10": -1.61, "Ni65": -1.61}, "gap_eV": {"r²SCAN+rVV10": 1.51, "HSE06-D3(BJ)": 3.43}, "dipole_e_Å": -0.94}, {"state": "the surface after the step", "is": "a minimum", "bonded_neighbours_Å": {"Ni65": "O96 1.98, O49 2.05, O93 2.06, O84 2.11, Cl99 2.39", "Ni73": "O92 1.97, O57 2.05, O89 2.10, O84 2.10, Cl99 2.33", "Ni74": "O90 1.98, O58 2.05, O82 2.06, O89 2.11, Cl99 2.39", "O84": "Ni36 2.04, Ni76 2.07, Ni68 2.08, Ni73 2.10, Ni65 2.11"}, "bader_charges_e": {"Ni65": 1.22, "Ni73": 1.21, "Ni74": 1.22, "O84": -1.25}, "moments_muB": {"cell": 0.0, "Ni10": -1.61, "Ni9": -1.61, "Ni1": 1.6, "Ni2": 1.6}, "gap_eV": {"r²SCAN+rVV10": 1.52, "HSE06-D3(BJ)": 3.38}, "band_edges_from_the_vacuum_eV": {"r²SCAN+rVV10": {"highest_filled": -5.6, "lowest_empty": -4.08}, "HSE06-D3(BJ)": {"highest_filled": -6.48, "lowest_empty": -3.1}}, "dipole_e_Å": -0.77, "other_bonds_since_the_reactants": "Ni65–Cl99, Ni66–Cl99 and Ni74–Cl99 formed"}, {"state": "the leaving gas", "is": "a molecule of H₂O", "lengths_Å": {"O81–H100": 0.96}, "stiff_vibrations_per_cm": [1642, 3810, 3910], "bonded_neighbours_Å": {"O81": "H100 0.96, H98 0.96", "H100": "O81 0.96"}, "bader_charges_e": {"O81": -1.13, "H100": 0.57}, "homo_lumo_gap_eV": {"r²SCAN+rVV10": 7.22, "HSE06-D3(BJ)": 7.97}}]}, "structures": {"about": "Positions in Å of the reacting groups and the atoms that hold them, with the vacuum along +z. The minima and saddles are r²SCAN+rVV10's. The slab is periodic in its plane, so two bonded atoms may be printed a cell apart.", "the path's start": "Ni36 13.21 10.28 8.04; O49 11.77 11.72 8.09; O57 14.63 11.74 8.11; O58 14.65 14.65 8.07; Ni65 11.59 11.73 10.11; Ni68 11.64 8.72 10.12; Ni73 14.83 11.73 10.27; Ni74 14.70 14.72 10.11; Ni76 14.70 8.74 10.11; O81 13.25 13.12 10.30; O82 13.22 16.15 10.07; O84 13.06 10.17 10.32; O89 16.17 13.25 10.09; O90 16.14 16.15 10.10; O92 16.16 10.21 10.05; O93 10.21 13.17 10.06; O96 10.22 10.25 10.11; H98 13.08 13.29 11.27; Cl99 14.57 11.34 12.51; H100 13.33 10.39 11.26", "saddle 1": "Ni36 13.21 10.27 8.07; O49 11.76 11.74 8.07; O57 14.65 11.75 8.10; O58 14.66 14.64 8.07; Ni65 11.66 11.69 10.09; Ni68 11.72 8.78 10.10; Ni73 14.74 11.67 10.19; Ni74 14.72 14.72 10.11; Ni76 14.66 8.78 10.10; O81 13.28 13.12 10.29; O82 13.22 16.15 10.08; O84 13.18 10.25 10.14; O89 16.15 13.21 10.12; O90 16.14 16.14 10.11; O92 16.16 10.24 10.09; O93 10.24 13.17 10.07; O96 10.25 10.25 10.11; H98 13.05 13.35 11.24; Cl99 14.76 11.55 12.74; H100 13.58 11.04 12.77", "saddle 2": "Ni36 13.21 10.27 8.06; O49 11.77 11.77 8.09; O57 14.64 11.76 8.11; O58 14.64 14.63 8.09; Ni65 11.69 11.70 10.14; Ni68 11.73 8.80 10.10; Ni73 14.80 11.60 10.20; Ni74 14.70 14.70 10.15; Ni76 14.67 8.78 10.10; O81 13.22 13.17 10.77; O82 13.21 16.14 10.09; O84 13.19 10.26 10.09; O89 16.14 13.20 10.10; O90 16.13 16.13 10.10; O92 16.19 10.20 10.06; O93 10.25 13.19 10.08; O96 10.27 10.27 10.10; H98 12.72 13.68 11.53; Cl99 14.70 11.69 12.61; H100 13.85 12.53 11.74", "the path's end": "Ni36 13.21 10.27 8.07; O49 11.77 11.77 8.10; O57 14.64 11.76 8.11; O58 14.63 14.63 8.09; Ni65 11.67 11.69 10.16; Ni68 11.73 8.79 10.10; Ni73 14.83 11.58 10.24; Ni74 14.70 14.71 10.14; Ni76 14.66 8.78 10.11; O81 13.09 13.11 11.03; O82 13.21 16.11 10.09; O84 13.18 10.26 10.09; O89 16.11 13.22 10.09; O90 16.12 16.13 10.10; O92 16.20 10.18 10.03; O93 10.24 13.20 10.09; O96 10.25 10.27 10.10; H98 12.56 13.70 11.72; Cl99 14.89 11.51 12.55; H100 13.67 12.57 11.71"}, "notes_on_the_results": {"doubts": ["The program warned of the lowest product in HSE06-D3(BJ) (dispersion reference change)."]}, "run_times": ["search for the lowest product with the learned potential PET-MAD and D3(BJ), 3 runs (98 to 100 atoms): 193 to 209 s each on 16 vCPUs (Intel Xeon).", "r²SCAN+rVV10 relaxation, with the learned potential PET-MAD choosing the steps, 17 runs (96 to 100 atoms): 143 to 546 s each on 16 vCPUs (AMD EPYC, Intel Xeon).", "r²SCAN+rVV10 single point, with a search for lower electronic states, 23 runs (96 to 100 atoms): 298 to 1,439 s each on 16 vCPUs (AMD EPYC, AMD EPYC 9755, Intel Xeon, Intel Xeon 6975P-C, Intel Xeon Platinum 8259CL).", "r²SCAN+rVV10 relaxation of a molecule in the DFT code, with the learned potential PET-MAD choosing the steps, 3 runs (2 to 3 atoms): 11 to 65 s each on 8 vCPUs (AMD EPYC, AMD EPYC 9755, Intel Xeon).", "r²SCAN+rVV10 single point of a molecule in the DFT code, with a search for lower electronic states, 3 runs (2 to 3 atoms): 15 to 55 s each on 8 vCPUs (AMD EPYC, AMD EPYC 9755, Intel Xeon).", "relaxations with the learned potential PET-MAD and D3(BJ), 3 runs (97 to 100 atoms): 190 to 320 s each on 8 vCPUs (AMD EPYC, Intel Xeon).", "search for the step's paths with the learned potential PET-MAD and D3(BJ) (100 atoms): 1,397 s on 16 vCPUs (Intel Xeon).", "starts for a second search with the learned potential PET-MAD and D3(BJ) (100 atoms): 407 s on 8 vCPUs (AMD EPYC).", "searches for saddles and their ends with a learned potential, and not DFT (100 atoms): 46 s on one shared H100.", "single points on a second search's paths with the learned potential PET-MAD and D3(BJ) (100 atoms): 98 s on 4 vCPUs (AMD EPYC).", "r²SCAN+rVV10 search for saddles and their ends in the DFT code, with the learned potential PET-MAD choosing the steps (100 atoms): 3,644 s on 16 vCPUs (Intel Xeon).", "first guesses at the step's saddles with the learned potential PET-MAD and D3(BJ) (100 atoms): 256 s on 16 vCPUs (AMD EPYC).", "relaxations with a learned potential, and not DFT (97 atoms): 9 s on one shared H100.", "checks of the proposed structures with the learned potential PET-MAD and D3(BJ) (100 atoms): 47 s on 8 vCPUs (AMD EPYC).", "rev-vdW-DF2 single point, with a search for lower electronic states, 3 runs (97 to 100 atoms): 517 to 1,169 s each on 16 vCPUs (AMD EPYC 9755, Intel Xeon).", "RPBE single point, with a search for lower electronic states, 3 runs (97 to 100 atoms): 235 to 501 s each on 16 vCPUs (Intel Xeon, Intel Xeon 6975P-C).", "HSE06-D3(BJ) single point, with a search for lower electronic states, 3 runs (97 to 100 atoms): 20 to 25 s each on one H100.", "ωB97M-V single point, with a search for lower electronic states, 3 runs (97 to 100 atoms): 46 to 49 s each on one H100.", "rev-vdW-DF2 single point of a molecule in the DFT code, with a search for lower electronic states, 2 runs (3 atoms): 12 to 13 s each on 8 vCPUs (AMD EPYC 9755).", "RPBE single point of a molecule in the DFT code, with a search for lower electronic states, 2 runs (3 atoms): 7 s each on 8 vCPUs (AMD EPYC 9755).", "HSE06-D3(BJ) single point of a molecule in the DFT code, with a search for lower electronic states, 2 runs (3 atoms): 11 to 14 s each on 8 vCPUs (AMD EPYC 9755).", "ωB97M-V single point of a molecule in the DFT code, with a search for lower electronic states, 2 runs (3 atoms): 50 to 57 s each on 8 vCPUs (AMD EPYC 9755).", "rev-vdW-DF2 single points on 3 structures in the DFT code, with a search for lower electronic states (100 atoms): 3,146 s on 16 vCPUs (Intel Xeon).", "RPBE single points on 3 structures in the DFT code, with a search for lower electronic states (100 atoms): 648 s on 16 vCPUs (Intel Xeon).", "HSE06-D3(BJ) single points on 3 structures in the DFT code, with a search for lower electronic states (100 atoms): 83 s on one H100.", "ωB97M-V single points on 3 structures in the DFT code, with a search for lower electronic states (100 atoms): 130 s on one H100.", "r²SCAN+rVV10 force constants by finite differences in the DFT code, 7 runs (97 to 100 atoms): 2,893 to 3,941 s each on 16 vCPUs (AMD EPYC 9755, Intel Xeon, Intel Xeon Platinum 8488C).", "r²SCAN+rVV10 force constants by finite differences in the DFT code, 2 runs (3 atoms): 57 to 150 s each on 8 vCPUs (AMD EPYC 9755, Intel Xeon).", "r²SCAN+rVV10 search for a saddle and its ends in the DFT code, with the learned potential PET-MAD choosing the steps, 2 runs (100 atoms): 1,199 to 2,131 s each on 16 vCPUs (AMD EPYC 9755, Intel Xeon Platinum 8259CL).", "rev-vdW-DF2 single points on 4 structures in the DFT code, with a search for lower electronic states (100 atoms): 2,320 s on 16 vCPUs (AMD EPYC 9755).", "RPBE single points on 4 structures in the DFT code, with a search for lower electronic states (100 atoms): 1,683 s on 16 vCPUs (AMD EPYC 9755).", "HSE06-D3(BJ) single points on 4 structures in the DFT code, with a search for lower electronic states (100 atoms): 77 s on one H100.", "ωB97M-V single points on 4 structures in the DFT code, with a search for lower electronic states (100 atoms): 192 s on one H100."]}